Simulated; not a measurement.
{"series": "hfac* (hfac is hexafluoroacetylacetonate, C5HO2F6), on the clean faces of conductors", "what_changes": "the face", "about": "These values are gathered from the members' own records, and the series may have further members that aren't given here. A pair of members is compared in the methods that have both. The methods disagree on it if two put it in opposite orders, each by more than any stated margin, and it's otherwise too close to tell if one is within that margin. Signs are counted likewise. A percentage is null where the mean size is within the margin. Agreement between methods doesn't show that they're right.", "quantities": [{"quantity": "the energy of 2 H2O(g) + 5 CH4(g) + 6 HF(g) → hfac* + 14.5 H2(g), in eV", "methods_and_checks": ["Plane-wave PAW DFT. rev-vdW-DF2 made the structures and vibrations, from starts that learned potentials proposed, and r²SCAN+rVV10, optB88-vdW and RPBE are single points on those structures. optB88-vdW is close kin to rev-vdW-DF2, so their agreement shows little, and RPBE has no dispersion, so it binds large fragments too weakly. A star marks what is adsorbed. Each fragment is alone in its cell on a clean face, where a film that grows is crowded and rough. Energies are electronic, with no zero-point energy unless they say so. Against 9 binding energies of H, O and small molecules on Ru, Rh and Ir, derived from measurements, the mean absolute error was 0.33 eV (29% of the mean size) in rev-vdW-DF2, 0.49 (43%) in r²SCAN+rVV10, 0.33 (29%) in optB88-vdW and 0.29 (25%) in RPBE. In rev-vdW-DF2, all of them were too strong. RPBE's error is mostly that of NH₃ and two alkanes, which it binds too weakly or not at all. In rev-vdW-DF2, 7 differences between them of over 0.2 eV (0.61 on average) were 25% off, and 100% had the right sign. So rev-vdW-DF2 missed our pass mark (0.2 eV and 25%, with differences under 50% off and 85% right in sign). Trends between faces are barely tested. No measured case had a halogen, a precursor or a large ligand, or was on Mo or a compound."], "members": [{"member": "Cu(111)", "rev-vdW-DF2": 9.38, "r²SCAN+rVV10": 9.71, "optB88-vdW": 8.94, "RPBE": 12.14}, {"member": "Ir(100)", "rev-vdW-DF2": 7.82, "r²SCAN+rVV10": 8.08, "optB88-vdW": 7.58, "RPBE": 11.25}, {"member": "Ir(111)", "rev-vdW-DF2": 8.56, "r²SCAN+rVV10": 8.78, "optB88-vdW": 8.3, "RPBE": 12.17}, {"member": "Ir(211)", "rev-vdW-DF2": 7.69, "r²SCAN+rVV10": 8.01, "optB88-vdW": 7.41, "RPBE": 10.66}, {"member": "Ru(0001)", "rev-vdW-DF2": 7.62, "r²SCAN+rVV10": 7.88, "optB88-vdW": 7.37, "RPBE": 11.31}, {"member": "η₂-CuAl(001)", "note": "In DFT 1 of its 4 starts didn't stay whole, and the lowest of those became CF2C(O)CHC(CF3)O* + F*, so this minimum may be a high and short-lived one, whose energy is no guide to how strongly the face binds it.", "rev-vdW-DF2": 6.69, "r²SCAN+rVV10": 7.36, "optB88-vdW": 6.11, "RPBE": 9.66}, {"member": "θ-CuAl₂(001)", "note": "It moves an atom of the slab by 0.89 Å, so it doesn't simply lie on the face as that was cut.", "rev-vdW-DF2": 6.24, "r²SCAN+rVV10": 6.94, "optB88-vdW": 5.64, "RPBE": 9.39}, {"member": "θ-CuAl₂(101)", "note": "It moves an atom of the slab by 0.81 Å, so it doesn't simply lie on the face as that was cut.", "rev-vdW-DF2": 7.54, "r²SCAN+rVV10": 8.07, "optB88-vdW": 7.05, "RPBE": 10.99}], "agreement": {"margin": 0.05, "all methods but RPBE": {"on_each_member's_sign": {"agree": 8, "disagree": 0}, "on_each_pair's_order": {"agree": 24, "disagree": 2, "too_close_to_tell": 2}}, "all methods": {"on_each_member's_sign": {"agree": 8, "disagree": 0}, "on_each_pair's_order": {"agree": 22, "disagree": 4, "too_close_to_tell": 2}}, "r²SCAN+rVV10 against rev-vdW-DF2": {"on_each_member's_sign": {"agree": 8, "disagree": 0}, "on_each_pair's_order": {"agree": 25, "disagree": 2, "too_close_to_tell": 1}, "mean_difference": 0.411, "mean_absolute_difference_as_percent_of_the_mean_size": 5.3, "mean_absolute_difference_in_changes_between_members_as_percent_of_their_mean_size": 19.3}, "optB88-vdW against rev-vdW-DF2": {"on_each_member's_sign": {"agree": 8, "disagree": 0}, "on_each_pair's_order": {"agree": 27, "disagree": 0, "too_close_to_tell": 1}, "mean_difference": -0.393, "mean_absolute_difference_as_percent_of_the_mean_size": 5.1, "mean_absolute_difference_in_changes_between_members_as_percent_of_their_mean_size": 15.6}, "RPBE against rev-vdW-DF2": {"on_each_member's_sign": {"agree": 8, "disagree": 0}, "on_each_pair's_order": {"agree": 24, "disagree": 3, "too_close_to_tell": 1}, "mean_difference": 3.25, "mean_absolute_difference_as_percent_of_the_mean_size": 42.3, "mean_absolute_difference_in_changes_between_members_as_percent_of_their_mean_size": 35.5}}}]}